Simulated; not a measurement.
{"formula": "C9H27Ge4", "space_group": "R-3", "property": "electric field gradients and quadrupole couplings", "method": {"name": "r²SCAN+rVV10", "program": "dft", "known_error": "In our tests on 74 crystals, 83 quadrupole couplings of various elements lay typically 10% from the measured ones, and within 25% four times in five, though small ones can be far off."}, "notes": ["The gradients are for atoms at rest. Vzz is the tensor's principal value of largest size. A coupling is the size of eQVzz/h, for the isotope's tabulated quadrupole moment Q (Stone, IAEA, INDC(NDS)-0833, 2021). A site's number counts its element's sites in the structure's order.", "Our tests had no ²H. Where water or a CH₃, NH₃ or NH₄ group turns, a measured coupling is an average, and can be far smaller.", "The remaining notes are on the crystal's structure and ground state.", "In a crystal of molecules, the gap in r²SCAN+rVV10 was typically 35 to 45% narrower than by G₀W₀ in our tests."], "caution": "Some of these results are doubtful; see the notes after them.", "structure": {"cell": {"a": 15.719, "c": 11.017}, "sites": [["Ge", "6c", 0, 0, 0.1108], ["Ge", "18f", 0.0722, 0.1643, 0.1971], ["C", "18f", 0.0214, 0.7883, 0.7812], ["C", "18f", 0.0402, 0.8768, 0.3594], ["C", "18f", 0.0723, 0.5864, 0.7646], ["H", "18f", 0.0065, 0.7307, 0.8471], ["H", "18f", 0.0038, 0.7678, 0.0754], ["H", "18f", 0.0128, 0.7577, 0.6899], ["H", "18f", 0.0029, 0.5569, 0.8139], ["H", "18f", 0.0391, 0.1722, 0.641], ["H", "18f", 0.0581, 0.9378, 0.4211], ["H", "18f", 0.0589, 0.5452, 0.6804], ["H", "18f", 0.0747, 0.8359, 0.3937], ["H", "18f", 0.0974, 0.8466, 0.7922]], "relaxed_in": "r²SCAN+rVV10", "starting_structure": "a measured one from the Crystallography Open Database"}, "values": {"sites": {"Ge1": {"Vzz_1e21_V_per_m2": 2.84, "asymmetry": 0.0, "Vzz_axis": "along c (towards a neighbouring Ge)", "isotope": "73Ge", "quadrupole_coupling_size_MHz": 13.5, "highest_NQR_line_MHz": 2.24}, "Ge2": {"Vzz_1e21_V_per_m2": 2.95, "asymmetry": 0.46, "Vzz_axis": "at 72° to its shortest bond (to C)", "isotope": "73Ge", "quadrupole_coupling_size_MHz": 14.0, "highest_NQR_line_MHz": 2.29}, "C1": {"Vzz_1e21_V_per_m2": -0.182, "asymmetry": 0.95}, "C2": {"Vzz_1e21_V_per_m2": 0.26, "asymmetry": 0.98}, "C3": {"Vzz_1e21_V_per_m2": -0.27, "asymmetry": 0.61}, "H1": {"Vzz_1e21_V_per_m2": 2.89, "asymmetry": 0.02, "isotope": "2H", "quadrupole_coupling_size_MHz": 0.2, "highest_NQR_line_MHz": 0.151}, "H2": {"Vzz_1e21_V_per_m2": 2.91, "asymmetry": 0.02, "isotope": "2H", "quadrupole_coupling_size_MHz": 0.201, "highest_NQR_line_MHz": 0.152}, "H3": {"Vzz_1e21_V_per_m2": 2.86, "asymmetry": 0.02, "isotope": "2H", "quadrupole_coupling_size_MHz": 0.198, "highest_NQR_line_MHz": 0.149}, "H4": {"Vzz_1e21_V_per_m2": 2.87, "asymmetry": 0.03, "isotope": "2H", "quadrupole_coupling_size_MHz": 0.198, "highest_NQR_line_MHz": 0.15}, "H5": {"Vzz_1e21_V_per_m2": 2.9, "asymmetry": 0.02, "isotope": "2H", "quadrupole_coupling_size_MHz": 0.2, "highest_NQR_line_MHz": 0.151}, "H6": {"Vzz_1e21_V_per_m2": 2.88, "asymmetry": 0.02, "isotope": "2H", "quadrupole_coupling_size_MHz": 0.199, "highest_NQR_line_MHz": 0.151}, "H7": {"Vzz_1e21_V_per_m2": 2.91, "asymmetry": 0.02, "isotope": "2H", "quadrupole_coupling_size_MHz": 0.201, "highest_NQR_line_MHz": 0.152}, "H8": {"Vzz_1e21_V_per_m2": 2.86, "asymmetry": 0.02, "isotope": "2H", "quadrupole_coupling_size_MHz": 0.198, "highest_NQR_line_MHz": 0.149}, "H9": {"Vzz_1e21_V_per_m2": 2.89, "asymmetry": 0.03, "isotope": "2H", "quadrupole_coupling_size_MHz": 0.2, "highest_NQR_line_MHz": 0.151}}}, "ground_state": {"method": "r²SCAN+rVV10", "program": "dft", "energy_above_hull_meV_per_atom": 75, "magnetic_order": "none"}, "notes_on_the_results": {"notes": ["By Löwdin's projections, Ge1's p orbital along the axis of Vzz holds 0.92 electrons, and the two across it 0.98 each on average; Ge2's p orbital along the axis of Vzz holds 0.79 electrons, and the two across it 0.69 each on average. These counts move charge from anions to cations, so they compare only between sites with like neighbours, and to about 0.03 electron. In our tests an imbalance of under 0.2 electron followed the gradient poorly.", "Where the asymmetry is near 1, Vzz's sign and axis say little."]}, "run_times": {"this_property": ["r²SCAN+rVV10 single point with electric field gradients (80 atoms, 4×4×4 k-mesh): 17 s on 16 vCPUs (AMD EPYC).", "r²SCAN+rVV10 single point (80 atoms, 4×4×4 k-mesh): 28 s on 16 vCPUs (Intel Xeon).", "Together these used 12 vCPU-minutes."]}}